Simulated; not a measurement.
{"property": "adsorption energy", "adsorbate": "S", "adsorbate_name": "sulfur atom", "adsorbate_formula": "S", "surface": "bare Co(0001)", "series": ["Adsorption of single atoms on bare Co(0001), changing the element", "Adsorption of S on the close-packed faces of bare metals, changing the metal", "Adsorption of S on the metals, nitrides and oxides that meet in selective deposition, changing the surface"], "definition": "The energy of the slab with one adsorbate, less those of the relaxed clean slab and the free adsorbate, so that a negative one means binding. It has no zero-point, thermal or spin–orbit term.", "method": "Plane-wave PAW DFT, with a dipole correction and Gaussian smearing of 0.2 eV, extrapolated to none. r²SCAN+rVV10 relaxed the slabs at a cutoff of 570 eV with a shifted 2×2 mesh, and their energies are single points with a shifted 3×3 mesh. rev-vdW-DF2, vdW-DF2 and RPBE each relaxed the lowest structure and its references again, with no search of its own (so a looser form may be lower in it) and with the slab scaled to its own lattice, at 510 eV (570 for vdW-DF2). The free adsorbate is in a box, at Γ with 0.01 eV of smearing. The DFT code's cutoffs are the middle of a smooth edge, and its single points have its search for lower electronic states. Its runs with the adsorbate are spin-polarised, with a free moment.", "slab": "The slab was cut from the bulk crystal, with 4 atomic layers. The lowest 2 are held at the bulk's places. Its cell has 64 Co, and one adsorbate on one side, which is 1.19 per nm².", "search": "The learned potential PET-MAD with D3 and another learned potential proposed poses from 128 starts and 8 further moves. DFT took a few steps in 3 trials, and went on to relax 2. The search didn't look for reactions with the surface or for sites beneath it, which may lie lower. Starts were put in contact, so a barrier may lie between the gas and a structure here.", "known_errors": "Against 21 measured energies of atoms, CH₃, CO and NO on late transition metals, most at a higher coverage than ours, r²SCAN+rVV10 failed our check. It missed them by 0.55 eV on average (23% of their mean), always binding too strongly, and changes between like cases by 0.14 eV (38%). The other methods' errors in the energies were 20% in rev-vdW-DF2, 8% in vdW-DF2 and 8% in RPBE. For CO and NO alone r²SCAN+rVV10's error was 51%, and it put CO on another site on 4 of 5 metals where it is measured on top. None of those adsorbates had S. Against the RPA on its own structures, on Cu, Ru, Mo and TiN, r²SCAN+rVV10 bound molecules more strongly by 0.42 eV on average (44%, in 38 cases), and atoms and radicals by 0.45 eV (12%, in 17). rev-vdW-DF2 did so by 21% and 13%. In 70 random cases, two searches that were at least as thorough as this one differed by over 0.05 eV in five (by up to 1.2 eV, or about 50%), and in a sixth only one of them found a minimum with the molecule whole. So a lower structure is missed in a few per cent or more. In 25 cases, 1.3 to 2 times the area moved the energy by 0.02 eV on average (1%), and 0.19 at most. On ten metallic faces two more held layers moved CO's and O's energies by 0.06 eV on average (2%), and by 0.13 at most.", "adsorption_energy_eV": {"r²SCAN+rVV10": -5.28, "rev-vdW-DF2": -5.27, "vdW-DF2": -4.34, "RPBE": -4.64}, "in_r²SCAN+rVV10": {"geometry": {"about": "A bond here is a distance within 0.4 Å of the sum of two covalent radii, or 0.3 Å with H.", "binding": "It is bonded to 3 Co of the surface, in a hollow with no atom of the next layer beneath it.", "bonds_to_the_surface": {"adsorbate S to surface Co": {"ang": [2.19, 2.19, 2.19], "bond_index_ICOBI": [0.46, 0.45, 0.45]}}, "height_of_its_lowest_S_over_the_outermost_Co_ang": 1.73, "largest_move_in_the_slab_but_for_H_ang": {"Co": 0.12}, "shortest_distance_to_its_periodic_images_ang": 9.85}, "parts_of_the_energy_eV": {"straining_the_slab": 0.12, "joining_the_two_in_those_shapes": -5.4}, "rVV10's_term_within_the_whole_eV": -0.19, "bader_charges_e": {"net_on_the_adsorbate's_atoms": -0.66, "at_its_closest_bonds_before_and_after": {"surface Co": [-0.02, 0.12]}}, "work_function_clean_and_covered_eV": [5.11, 5.22], "d_band_centre_of_the_clean_site_from_the_fermi_level_eV": {"Co": -1.68}, "moments_muB": {"free_adsorbate": 2.0, "clean_slab": 114.54, "slab_with_the_adsorbate": 115.04, "of_which_on_the_adsorbate_by_hirshfeld": 0.16, "sum_of_the_slab's_atoms'_sizes_clean_and_covered": [114.6, 114.9]}, "vibrations": {"about": "Harmonic and unscaled. The slab is fixed but for atoms bonded to the adsorbate (unless 6.5 or more times as heavy as their partner), so some modes are partly the slab's. The zero-point change is with all of it fixed. The adsorbed list has only modes with over 12% of their kinetic energy on the adsorbate. Modes against the surface are rough, and those under 100 cm⁻¹ aren't listed.", "adsorbed_per_cm": [402], "change_of_zero_point_energy_on_adsorption_eV": 0.04}, "other_relaxed_structures": [{"binding": "It is bonded to 3 Co of the surface, in a hollow with an atom of the next layer beneath it.", "closest_bonds": ["adsorbate S to surface Co, 2.19 Å", "adsorbate S to surface Co, 2.19 Å"], "energy_from_the_same_zero_eV": -5.26}], "structure": {"about": "In Å, from the slab's nearest atom, with z along the outward normal.", "cell_ang": [[9.853, 0.0, 0.0], [-4.927, 8.533, 0.0], [0.0, 0.0, 23.0]], "adsorbate": ["S 1.25 -0.72 1.64"], "nearest_atoms_of_the_slab": ["Co 0.00 0.00 0.00", "Co 1.27 -2.19 0.01", "Co 2.53 -0.01 0.01", "Co -1.21 -2.16 -0.11", "Co 1.27 2.13 -0.11", "Co 3.75 -2.17 -0.11", "Co 0.04 -1.44 -1.99", "Co 1.27 0.68 -1.99", "Co 2.49 -1.44 -1.99", "Co -2.43 -0.02 -0.12"]}}, "as_the_other_functionals_relaxed_it": {"rev-vdW-DF2": {"lattice_longer_by_percent": 0.4, "bond_from_its_S_to_Co_ang": 2.18}, "vdW-DF2": {"lattice_longer_by_percent": 3.6, "bond_from_its_S_to_Co_ang": 2.24}, "RPBE": {"lattice_longer_by_percent": 2.0, "bond_from_its_S_to_Co_ang": 2.21}}, "orbital_levels_from_the_vacuum_eV": {"about": "An empty level within 1.2 eV of the vacuum is left out.", "r²SCAN+rVV10": {"free_adsorbate": {"highest_filled": -6.37, "lowest_empty": -5.07}}}, "runs_below": "They are those on the slab with its adsorbate, and any that ran out of memory. The references' had like inputs, and are left out with their warnings. The first steps were stopped after six on purpose, which the DFT code can call a failure.", "run_times": ["relaxations with a learned potential, and not DFT (65 atoms): 7 s on one shared H100.", "search for poses with the learned potential PET-MAD-S 1.6.0 and D3 (65 atoms): 154 s on 16 vCPUs (AMD EPYC).", "r²SCAN+rVV10 first steps from several poses in the DFT code (65 atoms): 593 s on 8 vCPUs (AMD EPYC).", "r²SCAN+rVV10 forces at displaced structures, for vibrations, in the DFT code (65 atoms): 2,803 s on 8 vCPUs (AMD EPYC).", "r²SCAN+rVV10 single point, 2 runs (65 atoms): 428 to 471 s each on 16 vCPUs (AMD EPYC, Intel Xeon).", "rev-vdW-DF2 relaxation (65 atoms): 87 s on 8 vCPUs (AMD EPYC).", "rev-vdW-DF2 single point (65 atoms): 177 s on 16 vCPUs (AMD EPYC).", "vdW-DF2 relaxation (65 atoms): 494 s on 8 vCPUs (Intel Xeon).", "vdW-DF2 single point (65 atoms): 275 s on 16 vCPUs (Intel Xeon).", "RPBE relaxation (65 atoms): 125 s on 8 vCPUs (Intel Xeon).", "RPBE single point (65 atoms): 164 s on 16 vCPUs (AMD EPYC)."]}